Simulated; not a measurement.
{"formula": "InSb", "space_group": "F-43m", "property": "the elastic constants, and the bulk, shear and Young's moduli", "method": {"name": "small strains, starting from the crystal as relaxed in r²SCAN", "program": "VASP 6.6.1", "run_in": "r²SCAN", "as_run": ["VASP strained the relaxed crystal, in r²SCAN."], "in_general": "The cell is strained slightly along each independent direction, its atoms are relaxed, and the elastic constants are read from the stresses, in the ground state's own method and magnetic order. The moduli are Hill's means for a dense polycrystal at 0 K. They say how a perfect crystal gives at first, and nothing of when it yields or breaks. Our DFT code, VASP or ABINIT gives the forces and stresses, and our own scripts fit the constants to them. Outside our DFT code they also relax the atoms, and they correct VASP's stress for its cutoff."}, "notes": ["VASP strained the relaxed crystal, in r²SCAN."], "structure": {"cell": {"a": 6.558}, "sites": [["In", "4a", 0, 0, 0], ["Sb", "4c", 0.25, 0.25, 0.25]], "relaxed_in": "r²SCAN", "starting_structure": "a measured one from the Crystallography Open Database"}, "values": {"bulk_modulus_in_GPa": 43, "shear_modulus_in_GPa": 22, "Young's_modulus_in_GPa": 57}, "notes_on_the_results": {"notes": ["Elastic constants in GPa (atoms relaxed under strains of about 2%): C₁₁ = 62.7, C₁₂ = 32.8, C₄₄ = 29.5.", "A polycrystal, by Hill's mean: bulk modulus 42.7 GPa, shear modulus 22.5 GPa, Young's modulus 57.3 GPa, Poisson's ratio 0.28."]}, "run_times": {"this_calculation": ["The learned potential PET-OMat, finite-difference Hessian to precondition DFT's relaxation, 2 runs (2 atoms): 10 s each on 4 vCPUs (AMD EPYC).", "VASP, r²SCAN relaxation in a fixed cell for the elastic constants, 2 runs (2 atoms, 18×18×18 k-mesh, 3 steps): 13 min each on 16 vCPUs (AMD EPYC).", "Together these used 7.0 vCPU-hours."]}}